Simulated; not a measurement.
{"formula": "Ag3As11", "space_group": "Cm", "property": "refractive index and optical absorption", "method": {"name": "r²SCAN+rVV10 by independent particles, moved to HSE06's gap, without excitons, local fields, phonons or spin–orbit coupling", "program": "dft", "known_error": "In our tests on 54 crystals with direct gaps over 1.2 eV, it missed the refractive index measured below the gap by 3% on average, while Abbe numbers were about a quarter too high, and absorption near the edge was often only half the measured."}, "notes": ["The onsets share the error of HSE06's gap. In our tests on 80 compounds of Cu or Ag, HSE06 missed the measured gap by 0.35 eV on average, and was usually too narrow.", "Coordinates of k are in the reciprocal axes of the conventional cell."], "caution": "Some of these results are doubtful; see the notes after them.", "structure": {"cell": {"a": 14.088, "b": 8.021, "c": 6.984, "beta": 119.92}, "sites": [["Ag", "2a", 0, 0, 0], ["Ag", "2a", 0.302, 0, 0.8319], ["Ag", "2a", 0.6154, 0, 0.8458], ["As", "2a", 0.1081, 0, 0.788], ["As", "2a", 0.5123, 0, 0.0685], ["As", "2a", 0.7876, 0, 0.7892], ["As", "4b", 0.0163, 0.2417, 0.5615], ["As", "4b", 0.0729, 0.2441, 0.2815], ["As", "4b", 0.267, 0.2619, 0.5573], ["As", "4b", 0.3279, 0.345, 0.2991]], "relaxed_in": "r²SCAN+rVV10", "starting_structure": "a calculated one from the Open Quantum Materials Database"}, "values": {"refractive_index_at_long_wavelengths": 3.55, "electronic_permittivity": 12.6, "refractive_index_at_589_nm": 4.73, "refractive_index_at_589_nm_by_polarisation": {"at 16° from c": 4.67, "along b": 4.65, "at 14° from a": 4.85}, "birefringence_at_long_wavelengths": 0.135, "birefringence_at_589_nm": 0.196, "abbe_number": null, "onset_of_direct_absorption_at_1_per_μm_eV": 1.49, "onset_above_band_gap_eV": 0.69, "onset_of_direct_absorption_at_10_per_μm_eV": 1.89, "direct_absorption_at_589_nm_per_μm": 22, "efficiency_of_an_ideal_solar_cell_0.5_μm_thick_by_direct_absorption_percent": 15.1}, "ground_state": {"method": "r²SCAN+rVV10", "program": "dft", "energy_above_hull_meV_per_atom": 45, "magnetic_order": "none"}, "notes_on_the_results": {"notes": ["Every transition is moved up by 0.38 eV, which makes the least direct gap 1.19 eV, as in HSE06. The band gap in HSE06 is 0.79 eV, and without phonons nothing is absorbed between the two.", "The transition across r²SCAN+rVV10's least direct gap, at the zone-boundary point k = (1, 0, −0.5), is forbidden or nearly so: its Kane energy 2|p|²/m is under 0.01 eV. The first transition at that point whose mean Kane energy is 1 eV or more lies 0.56 eV higher.", "Direct absorption that is under 1 per μm, but can still matter in a thick piece, begins at the least direct gap of 1.19 eV.", "Some polarisation reaches 1 per μm at 1.29 eV, and at 1.55 eV all of them do, a spread of 0.26 eV. The first polarisation lies at 44° from c and the last along b, 90° apart.", "Up to 8 eV, the mean ε₂, smoothed by 0.1 eV, has a peak of 16 at 2.7 eV.", "Light of 589 nm lies above the direct gap, so the index there is the real part of a complex one, which we haven't tested and which can change fast with the wavelength. The mean index rises by 0.0479 from 656 to 486 nm, for an Abbe number of 77.6, which doesn't count, since the crystal absorbs at or near those wavelengths.", "Sunlight (AM1.5G) offers 54.8 mA/cm² above the band gap of 0.79 eV, of which a film 500 nm thick on a mirror, with no reflection at its front, absorbs 32.8 by direct transitions. With only the radiative loss of a perfect absorber with that gap, a film's efficiency would be 15.1%. With so indirect a gap a real film also absorbs with a phonon's help, as silicon does, and could be far more efficient.", "The remaining notes are on the crystal's structure and ground state.", "In r²SCAN+rVV10, a gap as narrow as this crystal's is often half the real one, or less."]}, "run_times": {"this_property": ["HSE06 single point with band energies (14 atoms, 48 k-points, bands at 3 k-points): 68 s on 16 vCPUs (AMD EPYC).", "r²SCAN+rVV10 single point with independent-particle optics, 2 runs (14 atoms, 120 k-points): 34 s (1 k-point for the optics, 22 empty bands) and 6.3 min (63 empty bands, k·p interpolation between the k-points) on 16 vCPUs (AMD EPYC).", "Together these used 2.1 vCPU-hours."]}}